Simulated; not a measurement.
{"formula": "LaMg3", "space_group": "P6_3/mmc", "property": "electric field gradients and quadrupole couplings", "method": {"name": "r²SCAN", "program": "dft", "known_error": "In our tests on 74 crystals, 83 quadrupole couplings of various elements lay typically 10% from the measured ones, and within 25% four times in five, though small ones can be far off."}, "notes": ["The gradients are for atoms at rest. Vzz is the tensor's principal value of largest size. A coupling is the size of eQVzz/h, for the isotope's tabulated quadrupole moment Q (Stone, IAEA, INDC(NDS)-0833, 2021)."], "caution": "Some of these results are doubtful; see the notes after them.", "values": {"sites": {"La": {"Vzz_1e21_V_per_m2": 5.11, "asymmetry": 0.0, "Vzz_axis": "along c", "isotope": "139La", "quadrupole_coupling_size_MHz": 25.4, "highest_NQR_line_MHz": 5.45}, "Mg": {"Vzz_1e21_V_per_m2": 0.75, "asymmetry": 0.95, "isotope": "25Mg", "quadrupole_coupling_size_MHz": 3.59, "highest_NQR_line_MHz": 0.956}}}, "structure": {"cell": {"a": 6.964, "c": 5.257}, "sites": [["La", "2c", "1/3", "2/3", 0.25], ["Mg", "6h", 0.8415, 0.683, 0.25]], "relaxed_in": "r²SCAN", "starting_structure": "a calculated one from the Materials Project"}, "ground_state": {"method": "r²SCAN", "program": "dft", "energy_above_hull_meV_per_atom": 58, "magnetic_order": "none"}, "notes_on_the_results": {"notes": ["At Mg, a coarser mesh of k-points may change the gradient by up to a quarter, or by 0.04 × 10²¹ V/m² where it is small.", "Where the asymmetry is near 1, Vzz's sign and axis say little.", "The remaining notes are on the crystal's structure and ground state.", "The crystal lies 58 meV per atom above another structure of this formula, a measured one (COD 1539226) in space group Fm-3m."]}, "run_times": {"this_property": ["r²SCAN single point with electric field gradients (8 atoms, 2,304 k-points): 10 s on 16 vCPUs (AMD EPYC).", "r²SCAN single point with electric field gradients (8 atoms, 972 k-points): 18 s on 4 vCPUs (AMD EPYC).", "Together these used 3.9 vCPU-minutes."]}}